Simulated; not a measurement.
{"formula": "Rh2CoSb", "space_group": "I4/mmm", "property": "barrier to an atom's migration", "of": {"atom": "Rh", "mechanism": "interstitial", "path": "the easiest"}, "method": {"name": "a search for hops in the learned potential PET-OMat, which gave no path to be calculated in r²SCAN", "program": "UPET 0.3.1 and ASE 3.30", "known_error": "For self-interstitials in our tests, plain r²SCAN was within 0.06 eV of the measured barrier in four pure metals, and 0.8 eV above it in platinum."}, "notes": ["The search ran in the learned potential PET-OMat, in a supercell of 64 atoms that repeats every 10.8 Å, with the crystal's lattice held. The interstitial and its saddles were then relaxed again in a cell of 256 atoms (16.1 Å), whose energies are given.", "Within one search, any second potential only recalculates the energies, with no atom moved, and its figures aren't given here.", "The values leave out spin–orbit coupling.", "The remaining notes are on the crystal's structure and ground state.", "r²SCAN puts the magnetic metals Cr, Fe and Co too low in energy beside many of their compounds, so one that has been made can seem unstable, most of all where that element is among its competing phases.", "r²SCAN can give a metal moments that are too large, or that the real one lacks, and can choose the wrong order."], "caution": "Some of these results are doubtful; see the notes after them.", "values": {"barrier_eV": null}, "structure": {"cell": {"a": 4.026, "c": 7.189}, "sites": [["Rh", "4d", 0, 0.5, 0.25], ["Co", "2a", 0, 0, 0], ["Sb", "2b", 0, 0, 0.5]], "relaxed_in": "r²SCAN", "starting_structure": "a calculated one from the Materials Cloud three-dimensional crystals database, as copied in the data set Massive Atomic Diversity"}, "ground_state": {"method": "r²SCAN", "program": "dft", "energy_above_hull_meV_per_atom": 46, "magnetic_order": "ferromagnetic"}, "notes_on_the_results": {"notes": ["No barrier is given, since in the learned potential PET-OMat the extra Rh takes a site of Co and pushes that atom out, which would then move on in its place.", "In PET-OMat the perfect supercell is slightly unstable: relaxed from small random shifts, its atoms end up to 0.22 Å from their sites, and its energy falls by 4.6 meV per atom, or 0.29 eV in all. The hops are those of the distorted supercell, with one of each kind standing for the rest.", "The interstitial can rest in several forms. Form A is at (0.48, 0.49, 0.50), with 4 Sb at 2.67 to 3.01 Å, 8 Rh at 2.77 to 2.85 Å and 1 Co at 2.82 Å (2 atoms of Co have moved up to 3.0 Å). Form B, which is 0.74 eV higher, is at (0.00, 0.23, 0.00), with 1 Co at 2.17 Å, 4 Rh at 2.46 to 2.81 Å and 2 Sb at 2.46 to 2.51 Å (1 atom of Co has moved 1.2 Å).", "Energies are counted from the interstitial's lowest form. The interstitial's lowest hops are one from form B to form B, of 2.16 Å along a, with its saddle at 1.51 eV; one from form B to form B, in which 2 atoms move together, by 2.10 and 2.10 Å, at 1.51 eV; one from form B to form B, in which 2 atoms move, but not in step, by 2.84 and 2.10 Å, at 1.84 eV; one from form A to form B, of 0.76 Å in the ab plane, at 1.85 eV; one from form B to form B, of 4.03 Å along a, at 1.87 eV. Of 18 candidate hops, 9 were followed to a saddle. The search dropped 1 of the 18 beforehand, for lying over about 5 eV halfway or for sliding to another resting place.", "As the potential relaxes them, without DFT, the hops that it followed to a saddle cross the crystal along c at 1.51 eV, which fails a check and may be far off. That figure doesn't count as a value. Halfway along, and roughly relaxed by the potential in the smaller cell, one hop whose saddle wasn't reached lies at 1.63 eV. The search broke down there, so that is no result. Every barrier, place, length and energy here, but the perfect crystal's, comes from structures that the learned potential relaxed and DFT didn't."]}, "run_times": {"this_property": ["The learned potential PET-OMat, relaxations and nudged elastic bands for an interstitial's hops, then single points of the smaller cell in MACE-MPA-0 (65 atoms, at least 9 paths, minima and saddles relaxed again with 257 atoms): 3.6 h on 16 vCPUs (AMD EPYC)."]}}